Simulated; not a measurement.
{"formula": "HgGa4As4Se", "space_group": "R3m", "property": "piezoelectric response", "method": {"name": "r²SCAN+rVV10, from the Berry phases and stresses of strained cells, the Born charges and the vibrations at Γ, at 0 K, with the response to a field in r²SCAN", "program": "dft", "known_error": "In our tests of r²SCAN on three crystals like wurtzite, d₃₃ was 2 to 20% from the measured one, and a soft crystal's coefficients, or those whose electrons' and atoms' parts largely cancel, can be much further off."}, "notes": ["The coefficients are the independent ones of one domain, in Voigt's notation, with x along a and y in the plane of a and b. e is for a held strain, and d for a free crystal.", "The values leave out spin–orbit coupling.", "The remaining notes are on the crystal's structure and ground state.", "Without spin–orbit coupling, a narrow gap in r²SCAN+rVV10 of a compound of Sb, Te, Hg or Tl can be too wide as well as too narrow.", "With spin–orbit coupling a gap in r²SCAN+rVV10 is usually too narrow, so it needn't be nearer the real one than the gap without."], "caution": "Some of these results are doubtful; see the notes after them.", "values": {"largest_longitudinal_e_C_per_m2": 0.24, "largest_longitudinal_d_pC_per_N": 2.5, "largest_shear_d_pC_per_N": 5.4, "size_of_hydrostatic_d_pC_per_N": 0.9, "largest_longitudinal_g_mV_m_per_N": 18.3, "largest_thickness_coupling_k2_percent": 0.3, "largest_shear_thickness_coupling_k2_percent": 0.7, "largest_clamped_film_e31f_C_per_m2": 0.22, "largest_harvesting_figure_GPa": 0.4, "e_C_per_m2": {"e15": 0.19, "e22": 0.1, "e31": 0.09, "e33": 0.01}, "d_pC_per_N": {"d15": 5.3, "d22": 0.5, "d31": 0.6, "d33": -0.2}, "elastic_constants_GPa": {"C11": 125, "C12": 40.7, "C13": 37.8, "C33": 150, "C44": 32.6, "C14": -11.2}}, "structure": {"cell": {"a": 4.026, "c": 50.365}, "sites": [["Hg", "3a", 0, 0, 0], ["Ga", "3a", 0, 0, 0.1949], ["Ga", "3a", 0, 0, 0.3992], ["Ga", "3a", 0, 0, 0.5925], ["Ga", "3a", 0, 0, 0.7971], ["As", "3a", 0, 0, 0.0503], ["As", "3a", 0, 0, 0.2436], ["As", "3a", 0, 0, 0.4479], ["As", "3a", 0, 0, 0.8457], ["Se", "3a", 0, 0, 0.6402]], "relaxed_in": "r²SCAN+rVV10", "starting_structure": "a calculated one, made by putting other elements into a structure from the Materials Project or the Crystallography Open Database and relaxing it with the learned potential PET-OMat"}, "ground_state": {"method": "r²SCAN+rVV10", "program": "dft", "energy_above_hull_meV_per_atom": 17, "magnetic_order": "none"}, "notes_on_the_results": {"notes": ["The longitudinal e is largest in size along (x, y, z) = (0.00, 0.87, 0.49), at +0.24 C/m². Of that, +0.94 comes from the electrons with the atoms held, and −0.70 from the atoms' shifts, to which the vibration at 263 cm⁻¹ (51% Ga and 49% As, by kinetic energy) gives −0.44.", "A plate's most nearly longitudinal thickness vibration has a coupling k² of up to 0.3%, with the plate's normal along (x, y, z) = (0.00, 0.86, 0.51). Along it, the static permittivity with the cell held is 15.6, and the stiffness against stretching is 133 GPa. A shear thickness vibration's k² is up to 0.7%, with the normal along (x, y, z) = (0.00, −1.00, 0.07). Its motion is along (x, y, z) = (0.00, −0.07, 1.00), with an e of 0.18 C/m² in size and a stiffness at zero field of 32.7 GPa. The static permittivity along that normal is 15.8.", "In a film that its substrate holds in the plane, the transverse coefficient e₃₁,f, which is the charge on its faces for a stretch in the plane, is up to 0.22 C/m² in size, with the film's normal along (x, y, z) = (0.00, −0.84, 0.54). With that normal, e₃₁,f is −0.22 C/m² for a stretch along (x, y, z) = (0.00, 0.54, 0.84), against +0.07 for one across that. Of the −0.22, −0.87 comes from the electrons with the atoms held, and +0.65 from the atoms' shifts. The harvesting figure e₃₁,f²/ε is up to 0.4 GPa, with the normal along (x, y, z) = (0.00, −0.84, 0.55), where the film's relative permittivity is 15.5.", "In size, the largest longitudinal d is 2.5 pC/N, along (x, y, z) = (0.00, 0.85, 0.53). The largest voltage coefficient g of a plate with electrodes on its faces, which is d over the free crystal's permittivity, both along its normal, is 18.3 mV m/N, along (x, y, z) = (0.00, 0.84, 0.54). The largest shear coefficient of any cut is 5.4 pC/N in size, with the field along a, and the shear in a plane that contains the field. The hydrostatic coefficient, which is the polarisation that an equal pressure on all sides gives, is 0.9 pC/N in size. For a field along the polar axis, in whichever sense gives the larger result, the least of the three principal strain coefficients is −0.2 pC/N. That is no further from zero than its error of 0.8 pC/N, so its sign isn't settled.", "The electrons' and the atoms' parts largely cancel, so e and the figures that follow from it are rough."]}, "run_times": {"this_property": ["r²SCAN+rVV10 finite-difference Γ-point phonons with their ground state (10 atoms, 196 k-points): 2.0 min on 16 vCPUs (AMD EPYC).", "r²SCAN DFPT permittivity and Born charges with their ground state (10 atoms, 196 k-points, further k-points of its own for the field's response): 2.5 min on 16 vCPUs (AMD EPYC).", "r²SCAN+rVV10 single point with Berry-phase polarisation, 5 runs (10 atoms, 11×11×11 k-mesh): 2.0 to 4.3 min each on 16 vCPUs (AMD EPYC), summing to 18 min.", "Together these used 6.0 vCPU-hours."]}}